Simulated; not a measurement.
{"formula": "TlCdCo2Br8", "space_group": "P-1", "property": "relaxed structure and formation energy", "method": {"name": "r²SCAN+U+rVV10 (U = 2.3 eV on Co)", "program": "our DFT code", "known_error": "On oxides and halides with a U in our tests, it missed measured formation enthalpies by 0.03 eV per atom and volumes by 2% on average. Its competing phases and elements may have used any of our builds. Put on one zero, their energies agreed within 0.13 meV per atom in nine of ten, but about one magnetic run in fifty ended in another state."}, "notes": ["A learned potential took the relaxation's first steps, and DFT finished it. No distortion of lower symmetry was looked for, except any that an order of spins or orbitals brings, so the crystal may be unstable against one.", "The values with spin–orbit coupling rest on a further run, with no atom moved and the spins started along c. All the others leave it out. In our tests on six compounds, our DFT code and VASP differed by 0.01 eV per atom on average in the coupling's effect on the formation energy.", "The hull is built from a list of measured and predicted phases of these elements, in the same method. Most of those were relaxed by a learned potential and then loosely by DFT, which in a few left the potential's cell as it was.", "The energies of the metals with a U, and of O₂, F₂ and Cl₂, each have a shift that is fitted to measured formation enthalpies.", "The states at the Fermi level are averaged over about 0.1 eV.", "A label such as Br1 counts that element's sites, in the structure's order.", "Our list of phases has no other structure of this formula, so none was compared.", "r²SCAN+U+rVV10 can choose the wrong magnetic order, or give one to a crystal that really has none.", "With a U, an order of the d orbitals can distort a crystal far more than it really does."], "caution": "Some of these results are doubtful; see the notes after them.", "structure": {"cell": {"a": 6.629, "b": 6.649, "c": 9.787, "alpha": 92.52, "beta": 105.5, "gamma": 119.82}, "sites": [["Tl", "1a", 0, 0, 0], ["Cd", "1g", 0, 0.5, 0.5], ["Co", "2i", 0.4787, 0.236, 0.7459], ["Br", "2i", 0.0939, 0.2148, 0.6782], ["Br", "2i", 0.2084, 0.4204, 0.3077], ["Br", "2i", 0.392, 0.7192, 0.9961], ["Br", "2i", 0.4518, 0.8784, 0.6578]], "relaxed_in": "r²SCAN+U+rVV10 (U = 2.3 eV on Co)", "before_relaxation": {"source": "a calculated one from the Alexandria database", "space_group": "R-3", "cell": {"a": 6.732, "c": 29.228}, "sites": [["Tl", "3a", 0, 0, 0], ["Cd", "3b", 0, 0, 0.5], ["Co", "6c", 0, 0, 0.2482], ["Br", "6c", 0, 0, 0.3276], ["Br", "18f", 0.0019, 0.3268, 0.8906]]}}, "values": {"formation_energy_eV_per_atom": -0.661, "energy_above_hull_meV_per_atom": 121, "band_gap_eV": 0.0, "states_at_fermi_level_per_eV_per_atom": 0.24, "unenhanced_sommerfeld_coefficient_mJ_per_K2_per_mol_of_atoms": 0.57, "density_g_per_cm3": 5.06, "volume_Å3_per_atom": 29.37, "magnetic_order": "antiferromagnetic", "kind_of_order_is_decided_in_this_method": false, "net_moment_μB_per_formula_unit": 0.0, "formation_energy_with_spin_orbit_eV_per_atom": -0.643, "band_gap_with_spin_orbit_eV": 0.0, "states_at_fermi_level_with_spin_orbit_per_eV_per_atom": 0.27, "dimensions_of_bonding": 3, "is_polar": false, "nearest_neighbours_Å": {"Co–Br": 2.39, "Cd–Br": 2.72, "Tl–Br": 3.46}, "neighbours": {"Tl": "10 Br at 3.46 to 3.93 Å [2 more Br at 4.16 Å]", "Cd": "6 Br (2 at 2.72, 2 at 2.79 and 2 at 2.81 Å) [CdBr₆ octahedron]", "Co": "4 Br (2 at 2.39 and 2 at 2.40 Å) [CoBr₄ tetrahedron, angles 104 to 114°]", "Br1 and Br2": "1 Co at 2.39 to 2.40 Å, 1 Cd at 2.79 to 2.81 Å (Co–Br–Cd 117 to 122°) and 1 Tl at 3.46 to 3.59 Å", "Br3": "1 Co at 2.39 Å and 2 Tl at 3.49 and 3.89 Å", "Br4": "1 Co at 2.40 Å, 1 Cd at 2.72 Å (Co–Br–Cd 118°) and 1 Tl at 3.93 Å"}, "lowest_mixture_of_other_formulas": [{"formula": "CoBr2", "space_group": "P-3m1", "share_of_atoms": 0.5, "formation_energy_eV_per_atom": -0.679, "structure_is_from": "the Materials Project"}, {"formula": "TlCdBr3", "space_group": "Pnma", "share_of_atoms": 0.208, "formation_energy_eV_per_atom": -1.033, "structure_is_from": "the Materials Project"}, {"formula": "TlBr3", "space_group": "C2/m", "share_of_atoms": 0.167, "formation_energy_eV_per_atom": -0.577, "structure_is_by_analogy": true}, {"formula": "CdBr2", "space_group": "P6_3mc", "share_of_atoms": 0.125, "formation_energy_eV_per_atom": -1.048, "structure_is_from": "the Materials Project"}], "energy_above_that_mixture_meV_per_atom": 121}, "notes_on_the_results": {"notes": ["The crystal's relaxation began in space group R-3 with 12 atoms in the primitive cell, and didn't keep that symmetry.", "Through its 10 Br, Tl shares edges with 2 Tl and 4 Co, and corners with 6 Cd and 2 Co. Through its 6 Br, Cd shares corners with 6 Tl and 6 Co. Through its 4 Br, Co shares edges with 2 Tl, and corners with 1 Tl and 3 Cd.", "The formation energy is relative to hcp Tl, hcp Cd, Co's fitted energy and solid Br₂.", "The magnetic order is undecided, since the lowest states are too close to rank with confidence.", "Occupations of the d shells' natural orbitals, out of 1 for each spin, with U = 2.3 eV on Co: Co, majority 1.00 × 5 and minority 0.99, 0.93, 0.14 × 2, 0.12.", "The electrons with a U may settle in several states, and this is the lowest that a search found in this cell. The orbitals with a U have less symmetry than the starting structure, and the atoms were free to follow.", "Any gap is under 0.05 eV. Its Fermi level lies about 0.2 eV below a gap of about 2.4 eV, with 2 holes between them for every 24 atoms.", "With spin–orbit coupling any gap is at most 0.05 eV.", "The crystal comes out as a metal with its U, which suits insulators: a U favours moments, and an order of charges or orbitals that would open a gap can be missed."]}, "run_times": {"relaxation_and_ground_state": ["The learned potential PET-OMat, first guess at the structure, which DFT may not use (12 atoms): 10 s on 4 vCPUs (AMD EPYC).", "Our DFT code, r²SCAN+U+rVV10 single point, 3 runs (12 atoms, 32 k-points, spin-polarised): 8 to 11 s each on 4 vCPUs (AMD EPYC), summing to 28 s.", "Our DFT code, r²SCAN+U+rVV10 single point, 45 runs: from 4 s (12 atoms, 81 k-points, spin-polarised, light settings) to 42 s (24 atoms, 64 k-points, spin-polarised, light settings) on 16 vCPUs (AMD EPYC), summing to 8.8 min.", "Our DFT code, r²SCAN+U+rVV10 search for the lowest filling of the orbitals, 2 runs (12 atoms, spin-polarised, light settings): 2.2 min (16 k-points) and 2.4 min (12 k-points) on 4 vCPUs (AMD EPYC).", "Our DFT code, r²SCAN+U+rVV10 search for the lowest filling of the orbitals (24 atoms, 6 k-points, spin-polarised, light settings): 22 s on 16 vCPUs (AMD EPYC).", "Our DFT code, r²SCAN+U+rVV10 relaxation, 15 runs (spin-polarised): from 14 s (12 atoms, 320 k-points, 2 steps) to 5.5 min (24 atoms, 72 k-points, 15 steps) on 16 vCPUs (AMD EPYC), summing to 28 min.", "Our DFT code, r²SCAN+U+rVV10 single point (12 atoms, 81 k-points, light settings): 14 s on 4 vCPUs (AMD EPYC).", "Our DFT code, r²SCAN+U+rVV10 single point with band energies (24 atoms, 196 k-points, bands at 202 k-points, spin-polarised): 88 s on 16 vCPUs (AMD EPYC).", "Our DFT code, r²SCAN+U+rVV10 single point with density of states (24 atoms, 40 k-points, 320-point k-mesh for the density of states, spin-polarised): 86 s on 16 vCPUs (AMD EPYC).", "Our DFT code, r²SCAN+U+rVV10+SOC single point with density of states (24 atoms, 40 k-points, 320-point k-mesh for the density of states): 23 min on 16 vCPUs (AMD EPYC).", "Our DFT code, r²SCAN+U+rVV10+SOC single point with band energies (24 atoms, 40 k-points, bands at 13 k-points): 63 s on 16 vCPUs (AMD EPYC).", "Together these used 17 vCPU-hours."]}}